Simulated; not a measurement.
{"formula": "Zr4RhPt", "space_group": "Cmmm", "property": "Bader charges", "method": {"name": "r²SCAN, with Bader's analysis of the density", "program": "our DFT code", "known_error": "In our tests on over 100 crystals, our DFT code's and VASP's mean charges of an element differed by 0.01 e in the median, and by about 0.3 e at most, in perchlorates, where our DFT code's match a calculation with all the electrons."}, "notes": ["A Bader charge is not an oxidation state: in a salt it's usually smaller, and in an alloy it also counts how the atoms share the space.", "Our own script averages the atoms' charges, and gives any maximum of the density on a bond between two like atoms of a non-metal or metalloid to those atoms.", "Electrons between the atoms, as in an electride, count as an atom's unless the density has a maximum there.", "The values leave out spin–orbit coupling."], "caution": "Some of these results are doubtful; see the notes after them.", "structure": {"cell": {"a": 4.725, "b": 10.551, "c": 4.722}, "sites": [["Zr", "4i", 0, 0.3447, 0], ["Zr", "4j", 0, 0.1545, 0.5], ["Rh", "2a", 0, 0, 0], ["Pt", "2c", 0.5, 0, 0.5]], "relaxed_in": "r²SCAN", "starting_structure": "a calculated one from the Open Quantum Materials Database"}, "values": {"mean_charges_e": {"Zr": null, "Rh": -1.6, "Pt": -1.93}, "mean_basin_volumes_Å3": {"Zr": 16.7, "Rh": 23.1, "Pt": 25.3}, "electrons_outside_the_atoms_per_formula_unit": null}, "ground_state": {"method": "r²SCAN", "program": "our DFT code", "energy_above_hull_meV_per_atom": 31, "magnetic_order": "none"}, "notes_on_the_results": {"notes": ["The density has maxima away from the nuclei, whose 0.45 electrons per formula unit belong to no atom.", "Some are so faint that a small change of the density could remove them. Zr has +0.99 e with them and about +0.88 without, so its charge is not settled.", "The remaining notes are on the crystal's structure and ground state.", "The crystal lies 31 meV per atom above another structure of this formula, one from Alexandria in space group I422."]}, "run_times": {"this_property": ["Our DFT code, r²SCAN single point with Bader charges (6 atoms, 864 k-points): 27 s on 4 vCPUs (AMD EPYC)."]}}